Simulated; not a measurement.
{"material": "amorphous Ta₀.₆Al₀.₄O₁.₈N₀.₂ on 4H-SiC", "family": "amorphous insulators on GaN and silicon carbide", "design": {"channel": "4H-SiC", "host": "Ta", "guest": "Al", "share": 0.4, "nitrogen": 0.1}, "what": "one cell of amorphous Ta₀.₆Al₀.₄O₁.₈N₀.₂", "formula": "Al14Ta21N7O63", "method": "Quenched from the melt with the learned potential PET-MAD, which also gave the vibrations, and relaxed with its cell in r²SCAN (our DFT code). The gap with vibrations is from one snapshot, so its difference from the gap at rest is noisy. A gap is at Γ. It passes over one filled level for every 20 anions, and up to as many empty ones that are spread over fewer than ten atoms. The optical permittivity is from r²SCAN in VASP.", "check_against_measurements": {"summary": "Barriers for holes were compared with 18 photoemission values from three groups, mostly of simple oxides on GaN. A change of insulator within one group's values was 0.63 eV off, against 1.03 eV for predicting no change, but among the metal oxides alone it was hardly better than predicting no change. Barriers for electrons failed the same check (1.6 eV off, no better than no change), and oxynitrides, the interface's own dipole and the other properties are unchecked.", "properties": {"barrier for holes": {"bar": "missed, with an error in a change of 0.63 eV, where 0.5 was allowed and predicting no change gives 1.03", "least_change_taken_as_resolved": "0.65 eV"}}, "failed": {"barrier for electrons": "an error in a change of 1.63 eV, against a bar of 0.50 and 1.60 for predicting no change"}}, "known_limit": "Against 12 measured cases on GaN and SiC, ten of this method's conduction edges were within about 0.8 eV, as often high as low. MgO's was about 3 eV too low, and that of an oxide of Al and Ti 1.5 eV too high. So a change in the barrier for electrons between insulators was no better than predicting none.", "caveats": ["By our own rule, a cell is partly crystallised if its cations' strongest Bragg peak is over half a perfect crystal's. Glassy ones have 0.15 to 0.4 of it, and some lie between.", "The hybrid's gaps of these glasses can miss those of real films by about 2 eV either way. Silica's is 9.9 eV against a measured 8.9 (Afanas'ev and Stesmans, 2000), and MgO's barriers on GaN are 2.3 eV for holes and 0.1 for electrons, against a measured 1.2 and 2.8 (Supardan and colleagues, 2019)."], "quench_ps": 14.4, "partly_crystallised": false, "density_g_cm3": 5.747, "optical_permittivity_zz": 3.59, "gap_ev": {"r2scan": 3.599, "hse06": 4.528, "dielectric_dependent_pbe0": 5.532, "dielectric_dependent_pbe0_with_vibrations": 5.504}, "cations": {"Al": {"anions_around": 4.357, "median_bond_angstrom": 1.791}, "Ta": {"anions_around": 5.286, "median_bond_angstrom": 1.951}}, "largest_force_left_ev_angstrom": 0.034, "structure_from_learned_potential": {"lattice_angstrom": [[11.53, 0.0, 0.0], [0.0, 11.53, 0.0], [0.0, 0.0, 11.53]], "sites_fractional": [["O", 0.8579, 0.1391, 0.2647], ["O", 0.3582, 0.3349, 0.1023], ["O", 0.1717, 0.8031, 0.6149], ["O", 0.6571, 0.5284, 0.7838], ["O", 0.4466, 0.7121, 0.7702], ["O", 0.0309, 0.278, 0.8442], ["O", 0.1288, 0.4453, 0.0808], ["Ta", 0.6175, 0.9117, 0.2271], ["Ta", 0.3921, 0.8407, 0.9001], ["O", 0.7774, 0.9456, 0.8188], ["Ta", 0.6803, 0.0101, 0.9296], ["O", 0.6742, 0.2882, 0.7157], ["N", 0.3802, 0.1811, 0.3296], ["Ta", 0.9871, 0.8286, 0.1576], ["Ta", 0.0165, 0.1436, 0.22], ["O", 0.2628, 0.3503, 0.4516], ["Al", 0.7486, 0.4022, 0.7865], ["O", 0.8346, 0.7734, 0.1787], ["O", 0.2341, 0.6674, 0.4321], ["O", 0.6116, 0.2352, 0.4654], ["Al", 0.0495, 0.777, 0.9078], ["Al", 0.3222, 0.9195, 0.173], ["Ta", 0.5732, 0.6323, 0.6965], ["O", 0.4411, 0.1356, 0.0914], ["N", 0.133, 0.0217, 0.8453], ["N", 0.3158, 0.7839, 0.2537], ["Ta", 0.4859, 0.2522, 0.9841], ["O", 0.3088, 0.892, 0.7614], ["O", 0.6596, 0.7604, 0.6598], ["N", 0.0567, 0.5468, 0.8178], ["Al", 0.1625, 0.0161, 0.0127], ["O", 0.3069, 0.9262, 0.0128], ["O", 0.7003, 0.323, 0.2333], ["O", 0.076, 0.7291, 0.2418], ["Ta", 0.1094, 0.3924, 0.4542], ["O", 0.6403, 0.0751, 0.2819], ["Al", 0.1637, 0.6557, 0.5653], ["N", 0.0523, 0.2869, 0.584], ["O", 0.675, 0.5387, 0.3031], ["Al", 0.1323, 0.9165, 0.719], ["O", 0.0809, 0.8801, 0.0251], ["O", 0.5852, 0.142, 0.9055], ["O", 0.8052, 0.1173, 0.973], ["Ta", 0.0339, 0.4151, 0.7222], ["Ta", 0.6503, 0.4692, 0.1558], ["Al", 0.2795, 0.4631, 0.0792], ["Al", 0.3445, 0.3122, 0.7198], ["O", 0.0345, 0.1101, 0.0509], ["O", 0.9958, 0.9717, 0.2262], ["O", 0.5, 0.5273, 0.1451], ["Ta", 0.9815, 0.1439, 0.5414], ["O", 0.9543, 0.7107, 0.0071], ["Ta", 0.6748, 0.8907, 0.5534], ["Ta", 0.3105, 0.1904, 0.185], ["O", 0.8305, 0.9016, 0.5798], ["O", 0.1972, 0.73, 0.8786], ["O", 0.4664, 0.9507, 0.2122], ["O", 0.0804, 0.5214, 0.5662], ["N", 0.6204, 0.0321, 0.6108], ["O", 0.6525, 0.8722, 0.392], ["O", 0.5347, 0.912, 0.898], ["O", 0.9154, 0.5352, 0.1774], ["Ta", 0.1729, 0.174, 0.841], ["Al", 0.8952, 0.9555, 0.7133], ["O", 0.4156, 0.7253, 0.0157], ["O", 0.2758, 0.6248, 0.6687], ["O", 0.8751, 0.4254, 0.7033], ["O", 0.1204, 0.5071, 0.3212], ["O", 0.5601, 0.5632, 0.5541], ["O", 0.2224, 0.037, 0.1742], ["Al", 0.1954, 0.6451, 0.282], ["Ta", 0.4356, 0.6789, 0.1734], ["O", 0.4686, 0.6549, 0.3513], ["O", 0.6888, 0.949, 0.0814], ["O", 0.2208, 0.4058, 0.7399], ["O", 0.0368, 0.0134, 0.6321], ["O", 0.5826, 0.7569, 0.1827], ["O", 0.416, 0.8024, 0.5381], ["Ta", 0.7018, 0.1745, 0.6065], ["O", 0.8221, 0.1915, 0.4782], ["O", 0.1518, 0.2507, 0.2222], ["Ta", 0.9117, 0.2377, 0.9757], ["O", 0.3098, 0.516, 0.9412], ["Ta", 0.4299, 0.293, 0.4417], ["O", 0.9985, 0.8489, 0.7797], ["O", 0.5973, 0.3526, 0.0369], ["O", 0.4861, 0.4192, 0.3672], ["O", 0.0432, 0.1146, 0.3976], ["O", 0.417, 0.314, 0.853], ["Ta", 0.7233, 0.1998, 0.3298], ["Al", 0.8482, 0.6437, 0.0941], ["Ta", 0.2188, 0.5713, 0.8223], ["Al", 0.3299, 0.7787, 0.6588], ["O", 0.4358, 0.3136, 0.6034], ["Al", 0.56, 0.547, 0.4004], ["O", 0.8156, 0.3516, 0.9141], ["O", 0.2432, 0.1662, 0.9854], ["O", 0.2906, 0.5749, 0.1821], ["O", 0.9915, 0.3388, 0.352], ["O", 0.727, 0.5658, 0.0533], ["Al", 0.3645, 0.7502, 0.4072], ["O", 0.8508, 0.1134, 0.6718], ["Ta", 0.0217, 0.4206, 0.1976], ["N", 0.9379, 0.2885, 0.128], ["O", 0.2723, 0.1786, 0.7161]]}, "structure_after_r2scan": {"lattice_angstrom": [[11.447, 0.412, -0.057], [0.412, 11.717, -0.011], [-0.057, -0.011, 11.397]], "sites_fractional": [["O", 0.8659, 0.1697, 0.2576], ["O", 0.3634, 0.3382, 0.1045], ["O", 0.167, 0.7954, 0.6213], ["O", 0.6495, 0.54, 0.7779], ["O", 0.4436, 0.7124, 0.779], ["O", 0.0244, 0.2774, 0.8434], ["O", 0.1408, 0.4554, 0.086], ["Ta", 0.643, 0.8906, 0.2222], ["Ta", 0.4061, 0.8452, 0.9014], ["O", 0.777, 0.9507, 0.809], ["Ta", 0.6877, 0.015, 0.9279], ["O", 0.6693, 0.2964, 0.7051], ["N", 0.3854, 0.1792, 0.324], ["Ta", 0.9803, 0.8401, 0.1663], ["Ta", 0.0238, 0.153, 0.2226], ["O", 0.2556, 0.3428, 0.4603], ["Al", 0.7374, 0.4081, 0.776], ["O", 0.8252, 0.787, 0.2011], ["O", 0.2352, 0.6648, 0.4337], ["O", 0.6086, 0.2357, 0.4531], ["Al", 0.038, 0.7873, 0.9172], ["Al", 0.3412, 0.9294, 0.1769], ["Ta", 0.5683, 0.6419, 0.6805], ["O", 0.4505, 0.1387, 0.0865], ["N", 0.1311, 0.0244, 0.8523], ["N", 0.3355, 0.8001, 0.264], ["Ta", 0.4863, 0.2584, 0.9796], ["O", 0.2981, 0.8841, 0.7682], ["O", 0.6609, 0.7617, 0.6537], ["N", 0.0454, 0.534, 0.8325], ["Al", 0.1618, 0.013, 0.0181], ["O", 0.3094, 0.9282, 0.0152], ["O", 0.6625, 0.2968, 0.2071], ["O", 0.0783, 0.7407, 0.2488], ["Ta", 0.1008, 0.3944, 0.4598], ["O", 0.6756, 0.05, 0.2809], ["Al", 0.1613, 0.6516, 0.5677], ["N", 0.0433, 0.2888, 0.5831], ["O", 0.6763, 0.5001, 0.3013], ["Al", 0.1345, 0.9162, 0.7266], ["O", 0.0772, 0.8839, 0.034], ["O", 0.5872, 0.1465, 0.8982], ["O", 0.8067, 0.1171, 0.976], ["Ta", 0.0233, 0.4155, 0.7273], ["Ta", 0.6489, 0.4596, 0.1421], ["Al", 0.2912, 0.4743, 0.0866], ["Al", 0.3347, 0.2994, 0.7127], ["O", 0.0355, 0.1148, 0.0548], ["O", 0.9921, 0.9821, 0.2299], ["O", 0.4981, 0.5266, 0.1431], ["Ta", 0.9822, 0.1468, 0.5409], ["O", 0.935, 0.7356, 0.0171], ["Ta", 0.6883, 0.8906, 0.5538], ["Ta", 0.3151, 0.1931, 0.1763], ["O", 0.8454, 0.8992, 0.5763], ["O", 0.1749, 0.7169, 0.8814], ["O", 0.4913, 0.9476, 0.1996], ["O", 0.074, 0.5268, 0.5681], ["N", 0.6272, 0.0359, 0.6039], ["O", 0.6599, 0.8602, 0.3955], ["O", 0.539, 0.9203, 0.8941], ["O", 0.9271, 0.5542, 0.1815], ["Ta", 0.1718, 0.1713, 0.8431], ["Al", 0.8977, 0.9638, 0.7088], ["O", 0.4279, 0.7328, 0.019], ["O", 0.2703, 0.6127, 0.6785], ["O", 0.8645, 0.4335, 0.6972], ["O", 0.1215, 0.5054, 0.3251], ["O", 0.5718, 0.5513, 0.5485], ["O", 0.2287, 0.0435, 0.1775], ["Al", 0.1852, 0.6343, 0.2894], ["Ta", 0.4399, 0.6858, 0.1806], ["O", 0.4738, 0.6449, 0.3523], ["O", 0.7022, 0.935, 0.0703], ["O", 0.2122, 0.4004, 0.7372], ["O", 0.0443, 0.0163, 0.6317], ["O", 0.5954, 0.7422, 0.1877], ["O", 0.4168, 0.765, 0.5566], ["Ta", 0.6977, 0.1773, 0.6001], ["O", 0.8193, 0.1867, 0.4724], ["O", 0.1525, 0.2581, 0.2163], ["Ta", 0.9062, 0.2396, 0.9714], ["O", 0.3155, 0.5162, 0.9434], ["Ta", 0.4245, 0.2879, 0.4394], ["O", 0.9986, 0.8612, 0.7854], ["O", 0.5917, 0.3681, 0.0068], ["O", 0.4654, 0.4182, 0.3701], ["O", 0.052, 0.12, 0.3967], ["O", 0.4026, 0.3049, 0.8497], ["Ta", 0.716, 0.1917, 0.318], ["Al", 0.8383, 0.6581, 0.1072], ["Ta", 0.2078, 0.5622, 0.8297], ["Al", 0.3207, 0.7618, 0.6745], ["O", 0.4368, 0.2883, 0.6042], ["Al", 0.56, 0.5256, 0.3972], ["O", 0.8039, 0.3492, 0.9042], ["O", 0.2434, 0.1694, 0.9886], ["O", 0.2914, 0.5912, 0.185], ["O", 0.9909, 0.3473, 0.3472], ["O", 0.7318, 0.5671, 0.0629], ["Al", 0.3668, 0.7405, 0.4144], ["O", 0.852, 0.1171, 0.6699], ["Ta", 0.0263, 0.4258, 0.1928], ["N", 0.9379, 0.3081, 0.1156], ["O", 0.267, 0.1698, 0.7135]]}, "run_times": ["r²SCAN and HSE06 on the channel's crystal in our DFT code (8 atoms): 8 s on 16 vCPUs (Intel Xeon).", "melt, quench and vibrations of the glass with PET-MAD, 6 runs (105 atoms): 2,579 to 3,092 s each on 4 vCPUs (AMD EPYC).", "r²SCAN relaxation of the glass in our DFT code, 6 runs (105 atoms): 155 to 717 s each on 16 vCPUs (AMD EPYC, Intel Xeon).", "levels of the glass in our DFT code, once with HSE06 and twice with dielectric-dependent PBE0, 6 runs (105 atoms): 257 to 639 s each on 16 vCPUs (AMD EPYC, Intel Xeon).", "melt and quench of the insulator on the channel with PET-MAD, 10 runs (279 atoms): 1,006 to 2,293 s each on 16 vCPUs (AMD EPYC).", "r²SCAN relaxation of the stack in our DFT code, 10 runs (375 atoms): 173 to 444 s each on 16 vCPUs (AMD EPYC, Intel Xeon)."]}